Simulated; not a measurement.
{"formula": "Ac6OsO12", "space_group": "R-3", "property": "magnetic ordering temperature, exchange couplings and magnons", "method": {"name": "r²SCAN fit to collinear orders' energies, with a classical Monte Carlo", "program": "The DFT code and UppASD 6.0.2", "known_error": "On insulators in our tests, it came within a quarter of the measured ordering temperature for 8 of 17, and was mostly too high."}, "notes": ["These values belong to the calculated collinear order, which may well not be the real one, and another order would have others.", "The Curie–Weiss temperature is much rougher than an ordering temperature, and can have the wrong sign where couplings compete.", "With the same couplings, quantum spins S would have mean-field and Curie–Weiss temperatures (S + 1)/S times as large as these classical ones.", "The values leave out spin–orbit coupling.", "The remaining notes are on the crystal's structure and ground state.", "The magnetic orders were compared without spin–orbit coupling, which is strong on Os, and can change which is lowest.", "r²SCAN can choose the wrong magnetic order, or give one to a crystal that really has none."], "caution": "Some of these results are doubtful; see the notes after them.", "values": {"curie_temperature_K": null}, "structure": {"cell": {"a": 10.643, "c": 10.233}, "sites": [["Ac", "18f", 0.0496, 0.2554, 0.6513], ["Os", "3a", 0, 0, 0], ["O", "18f", 0.04, 0.1709, 0.8966], ["O", "18f", 0.0404, 0.229, 0.4064]], "relaxed_in": "r²SCAN", "starting_structure": "a calculated one from the Alexandria database"}, "ground_state": {"method": "r²SCAN", "program": "dft", "energy_above_hull_meV_per_atom": 12, "magnetic_order": "ferromagnetic", "kind_of_order_is_decided_in_this_method": false}, "notes_on_the_results": {"notes": ["The fit is too poor for any of the figures below to be given as a value. Such a misfit comes from couplings of more than two spins, from orbitals that are filled differently in different orders, or from longer couplings than could be fitted.", "The couplings are from the energies of collinear orders, with the relaxed crystal held. 6 runs were made, in cells of up to 38 atoms. The k-meshes have 32 points. The order's distortion, which is averaged out of the structure, is left out of these runs too. It lowers the calculated order, so the model can understate that order's stability and its ordering temperature.", "They are fitted to E = −Σ J e·e over pairs of unit vectors, so a positive J favours parallel spins. There are 2 couplings, out to 9.2 Å, which take in those of longer bonds. The fit misses the energies by 2.4 meV per spin, where those energies span 17 meV per spin. The spins are Os 2.0 μB, by the orders' net moments.", "The chief couplings in meV, each with the first atom's number of such neighbours: Os–Os +2.49 (6 at 7.03 Å), −2.05 (6 at 9.18 Å).", "All of one atom's couplings add up to: Os +2.59 meV.", "Cooled in UppASD, the model ends in a spiral with a period of about 17 Å, 6.0 meV per spin below this order. That gain is 82.3% of the cooled state's energy. In that state the Os–Os pairs at 7.03 Å that are parallel in this order have a mean cosine of +0.31, and the Os–Os pairs at 9.18 Å that are parallel in this order have a mean cosine of −0.81.", "In a classical Monte Carlo (UppASD) the cooled state orders at 37 K, against 55 K in mean field. That state isn't the collinear order that was calculated. The order's stiffness depends on distant couplings, which stand in for all longer ones, so the Monte Carlo's figure is rough. The Curie–Weiss temperature is +10 K for these classical spins.", "The remaining notes are on the crystal's structure and ground state.", "The magnetic order is undecided, since the lowest states are too close to rank with confidence. The spins lie 7.0 Å or more apart and hardly couple, so they would be paramagnetic at all but the lowest temperatures.", "A distortion to a lower symmetry strains the crystal by up to 0.4% and shifts atoms by up to 0.06 Å, which is averaged out in the structure that is given.", "Without a U, the gap in r²SCAN of a compound with moments on an open d shell can be several times too narrow."]}, "run_times": {"this_property": ["r²SCAN single point, 6 runs (38 atoms, 32 k-points, spin-polarised): 89 s to 5.3 min each on 16 vCPUs (Intel Xeon), summing to 17 min.", "UppASD, classical Heisenberg Monte Carlo temperature scan with the model's ground state (1 spin and 6 couplings per cell, supercells of some thousands of spins): 22 s on 16 vCPUs (AMD EPYC).", "Together these used 4.5 vCPU-hours."]}}